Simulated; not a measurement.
{"formula": "ScAlCO", "space_group": "R-3m", "property": "dielectric response", "method": {"name": "r²SCAN perturbation theory, at 0 K", "program": "dft", "known_error": "In our tests against measurements, in r²SCAN, electronic permittivities over 5, in transition metals' compounds, were typically 16% too high (12 crystals), and static ones from 20 to 40 were 16% off (20, mostly measured at room temperature)."}, "notes": ["In our tests on crystals that have gaps under 1.5 eV and no Pb or Bi, the electronic permittivity was up to 40% off.", "The indices and the reflectance, at normal incidence, hold well below the gap and above the vibrations, and the polarisability is by Clausius and Mossotti's relation. A single permittivity is a mean over directions, and the single index and the reflectance follow from the mean electronic permittivity. The principal indices are listed lowest first, and the birefringence is their spread.", "Tensors have x along a and y in the plane of a and b, and a Born tensor is that of the atom at its site's listed position, with a row for each direction of the field. An element's sites are numbered in the structure's order.", "The listed frequencies are harmonic, at Γ and transverse, with each degenerate set given once. Stability away from Γ wasn't calculated.", "The remaining notes are on the crystal's structure and ground state.", "A real form can lie above another if it is made at high pressure or temperature. DFT can also misrank two forms, as r²SCAN puts rutile above anatase, and hcp Co above bcc."], "caution": "Some of these results are doubtful; see the notes after them.", "structure": {"cell": {"a": 3.27, "c": 30.08}, "sites": [["Sc", "3a", 0, 0, 0], ["Sc", "3b", 0, 0, 0.5], ["Al", "6c", 0, 0, 0.2391], ["C", "6c", 0, 0, 0.1181], ["O", "6c", 0, 0, 0.3002]], "relaxed_in": "r²SCAN", "starting_structure": "a measured one from the Crystallography Open Database"}, "values": {"static_permittivity": 21.8, "electronic_permittivity": 7.82, "ionic_permittivity": 14.0, "refractive_index": 2.8, "principal_refractive_indices": [2.596, 2.891, 2.891], "birefringence": 0.296, "reflectance_below_the_gap": 0.224, "electronic_polarisability_Å3_per_formula_unit": 7.7, "static_permittivity_tensor": [[22.5, 0, 0], [0, 22.5, 0], [0, 0, 20.4]], "electronic_permittivity_tensor": [[8.36, 0, 0], [0, 8.36, 0], [0, 0, 6.74]], "born_charges_e": [{"site": "Sc1", "mean": 4.54, "tensor": [[4.15, 0, 0], [0, 4.15, 0], [0, 0, 5.31]]}, {"site": "Sc2", "mean": 3.45, "tensor": [[4.09, 0, 0], [0, 4.09, 0], [0, 0, 2.18]]}, {"site": "Al", "mean": 2.43, "tensor": [[2.39, 0, 0], [0, 2.39, 0], [0, 0, 2.49]]}, {"site": "C", "mean": -3.53, "tensor": [[-4.07, 0, 0], [0, -4.07, 0], [0, 0, -2.47]]}, {"site": "O", "mean": -2.89, "tensor": [[-2.45, 0, 0], [0, -2.45, 0], [0, 0, -3.77]]}], "infrared_active_frequencies_cm-1": [136, 240, 247, 346, 383, 574, 608, 662], "permittivity_that_each_adds": [0.05, 3.7, 1.53, 2.64, 2.17, 0.75, 3.04, 0.1], "other_optical_frequencies_cm-1": [210, 337, 417, 637, 638, 759], "highest_polar_longitudinal_frequency_cm-1": 785}, "ground_state": {"method": "r²SCAN", "program": "dft", "energy_above_hull_meV_per_atom": 15, "magnetic_order": "none"}, "notes_on_the_results": {"notes": ["The k-mesh may be coarse for the vibrations. It wasn't refined further, since a small error in their forces would change the static permittivity by under 4%.", "The least direct gap is only 1.46 eV in r²SCAN, whose gaps are usually too narrow, so the electronic permittivity and the figures that follow from it may be too large. In our tests r²SCAN's ε∞ was 7% above measurement in GaAs, but 29% in Cu₂O, whose band edge has d states.", "Of the 14.0 that the ions add to the mean permittivity, 3.70 comes from the vibration at 240 cm⁻¹ (kinetic energy 54% Sc, 35% Al and 10% C), 3.04 from that at 608 cm⁻¹ (72% C and 27% Al) and 2.64 from that at 346 cm⁻¹ (71% O and 25% Sc). The polar vibrations' mean frequency, weighted by what each adds and taken over inverse squares, is 319 cm⁻¹.", "The lowest optical vibration's kinetic energy is 75% Sc and 13% O, and the highest one's 61% O and 30% Al.", "The structure's symmetry forbids piezoelectricity.", "The remaining notes are on the crystal's structure and ground state.", "The crystal lies 15 meV per atom above another structure of this formula, one from the Materials Project in space group P6_3mc.", "At its size, the gap in r²SCAN is typically 20 to 40% too narrow, by our tests, and can be under half the real one."]}, "run_times": {"this_property": ["r²SCAN DFPT Γ-point phonons, permittivity and Born charges with their ground state (8 atoms, 256 k-points, 968-point k-mesh for the density and further k-points of its own for the field's response): 26 s on 16 vCPUs (AMD EPYC)."]}}